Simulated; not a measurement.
{"material": "amorphous Si₇₇Y₂₃ oxynitride with 17% N", "nominal_atomic_percent": {"N": 10.79, "O": 52.68, "Si": 28.13, "Y": 8.4}, "how_its_cells_were_made": "The learned potential PET-MAD-S 1.6 cooled 6 melts of about 99 atoms (starting temperature 3900 to 4400 K) at 85 to 96 K/ps, with its pressure corrected to DFT's, to 45% of their starting temperature, and then to 300 K in a few ps. VASP, in r²SCAN+rVV10 without spin, then relaxed each glass's atoms and volume at 0 K. Springs kept the hot anions from pairing. So fast a quench leaves more disorder than a real glass has, and the composition may really crystallise or unmix.", "cell": "Number 2 of 6. One cell's values scatter about the glass's.", "atoms_in_the_cell": {"N": 10, "O": 51, "Si": 27, "Y": 8}, "structure": {"method": "A learned potential's quench, last relaxed in r²SCAN+rVV10 by our DFT code.", "cubic_cell_side_angstrom": 10.862, "positions_angstrom": {"N": [[6.53, 7.07, 0.18], [2.15, 3.7, 2.42], [4.47, 6.1, 9.11], [7.79, 2.23, 6.73], [8.79, 4.61, 3.95], [5.02, 3.77, 1.85], [4.2, 7.02, 6.31], [5.29, 2.16, 6.6], [4.16, 8.59, 10.52], [6.57, 5.9, 7.25]], "O": [[0.81, 2.7, 0.33], [9.22, 3.01, 8.83], [0.72, 4.4, 4.56], [0.22, 9.22, 2.95], [8.68, 1.75, 4.0], [10.14, 10.03, 6.69], [8.42, 9.85, 1.98], [6.62, 0.55, 5.03], [10.51, 1.8, 6.89], [7.63, 8.21, 6.54], [1.95, 5.31, 8.73], [1.01, 0.28, 1.35], [0.44, 0.42, 4.74], [8.77, 9.51, 4.41], [3.02, 3.05, 5.11], [5.7, 5.96, 4.09], [3.78, 10.58, 8.31], [9.19, 0.89, 0.56], [6.7, 0.24, 8.08], [7.94, 9.39, 10.38], [6.25, 3.14, 4.28], [0.13, 5.16, 1.12], [7.5, 3.06, 2.1], [2.73, 6.35, 0.23], [9.72, 4.25, 6.46], [4.28, 10.36, 4.69], [5.45, 1.16, 2.82], [9.25, 7.24, 0.54], [10.24, 2.9, 2.39], [6.66, 0.55, 0.39], [5.94, 8.25, 8.67], [1.82, 7.88, 9.24], [3.08, 5.52, 4.26], [3.3, 3.94, 10.63], [2.79, 9.88, 2.71], [8.56, 4.81, 0.29], [1.54, 8.63, 0.75], [6.3, 2.55, 9.29], [4.01, 7.86, 3.71], [3.2, 1.73, 0.92], [6.29, 9.5, 3.32], [9.9, 6.52, 5.18], [10.56, 6.09, 9.52], [1.83, 0.79, 9.69], [2.87, 2.25, 7.7], [8.31, 7.33, 8.94], [2.14, 8.91, 5.21], [4.11, 4.47, 7.05], [7.78, 7.37, 3.11], [0.85, 7.27, 7.13], [1.61, 0.02, 7.16]], "Si": [[3.26, 9.22, 4.1], [2.56, 0.77, 8.24], [3.13, 5.33, 9.86], [5.95, 2.72, 2.71], [0.93, 6.58, 8.58], [10.11, 4.92, 5.0], [7.82, 8.96, 3.21], [5.24, 7.38, 9.98], [9.86, 5.77, 0.1], [7.12, 7.36, 7.84], [9.33, 2.88, 7.26], [5.6, 10.83, 3.9], [0.62, 3.69, 1.61], [6.6, 2.16, 5.5], [8.05, 10.64, 0.58], [6.45, 1.87, 7.87], [0.25, 0.44, 6.32], [3.5, 3.34, 1.29], [3.8, 2.98, 6.57], [4.87, 5.85, 7.4], [8.8, 3.13, 3.21], [1.4, 9.64, 1.96], [2.64, 7.93, 10.69], [4.28, 6.55, 4.66], [8.0, 7.74, 10.49], [2.28, 4.14, 4.11], [1.73, 1.37, 0.32]], "Y": [[6.85, 5.66, 1.92], [7.56, 6.25, 5.19], [10.06, 0.43, 2.96], [8.06, 2.69, 10.56], [10.8, 8.46, 5.15], [8.03, 10.33, 6.45], [5.46, 10.35, 9.75], [2.86, 8.56, 7.28]]}}, "density": {"method": "The volume that VASP's r²SCAN+rVV10 gave after the learned potential's quench.", "known_error": "It was 4% from the measured density (root mean square) in 45 oxide glasses and dense films.", "g_per_cm3": 3.14}, "thermal_conductivity": {"method": "Calculated by the harmonic theory of Allen and Feldman, in r²SCAN+rVV10 without spin, by our plane-wave PAW DFT code. That relaxed the cell's atoms again at its volume, to 0.003 eV/Å, and found its force constants by perturbation theory, at 500 eV and Γ. They were interpolated to 4×4×4 wavevectors, with the long-ranged forces of the Born charges. A mode's diffusivity sums its couplings to the others by the heat flux, and we gave that sum's delta function a Gaussian's standard deviation of 1.5 meV, which is four spacings of the lower half of the modes. The modes have Bose–Einstein statistics, and the structure is frozen at every temperature. Anharmonicity, the long free paths of sound waves, any electrons' heat and a film's interfaces are left out.", "known_error": "It usually reads low, and it failed its check on films. For about 55 bulk oxide glasses at room temperature, it gave a median 0.8 of the measured value, and 0.65 to 1.1 for eight in ten. About a quarter of those were measured as diffusivities, which we multiplied by our own heat capacities. For 19 oxide and nitride films the median was 0.8 too, but that range was 0.5 to 1.6, and it predicted the changes between one laboratory's films no better than assuming none. In–Zn and In–Ga–Zn oxides read 0.45 to 0.75, and no oxide of Hf or Zr could be checked. Other temperatures are nearly unchecked, and the cold values can be much lower still, as Si₃N₄'s was at 100 K.", "at_300_k_w_per_m_k": 0.839, "along_x_y_and_z_at_300_k_w_per_m_k": [0.911, 0.769, 0.838], "by_temperature_w_per_m_k": {"100 K": 0.413, "150 K": 0.577, "200 K": 0.691, "250 K": 0.775, "300 K": 0.839, "400 K": 0.928, "500 K": 0.984, "600 K": 1.02}}, "dielectric_response": {"method": "Perturbation theory in r²SCAN+rVV10 by our DFT code, on a shifted 2×2×2 mesh, with the ions' part from the harmonic modes at Γ. One soft mode can dominate that part in a cell.", "known_error": "These weren't themselves checked against measurements. In 356 oxide cells both constants were a median 2% above those of a method in VASP, whose static constant erred by about 25% against measured oxides. That one was 1.6 to 1.8 times too high for five of nine films with much La or Zr, and only 0.4 to 0.6 of the four highest measured constants, those of Nb₂O₅, SrTa₂O₆, LaLuO₃ and a bismuth borate.", "electronic_dielectric_constant": 2.85, "static_dielectric_constant": 7.13, "mean_born_charges_e": {"N": -2.15, "O": -1.84, "Si": 3.21, "Y": 3.6}}, "run_times": ["r²SCAN+rVV10 relaxation, perturbation theory with a field and Allen–Feldman sums in our DFT code (96 atoms): 513 s on 16 vCPUs (AMD EPYC)."]}